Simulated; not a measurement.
{"formula": "CaMo6S8", "space_group": "R-3", "property": "surface energy and work function", "of": {"face": "(1 0 -1 1)", "terminations": ["Ca, with S at 0.83 Å beneath it as cut", "S, with MoS at 0.71 Å beneath it as cut"]}, "method": {"name": "r²SCAN on a slab", "program": "dft", "known_error": "In our r²SCAN tests, work functions were 0.2 eV too low on average and up to 0.7 (37 faces of 16 crystals), and five elements' mean surface energies within 21% of measurement; compounds' are untested."}, "notes": ["The surface stress is rough: in our test on one face of a metal, it went from 0.8 to 1.9 N/m with the mesh and the thickness.", "The cut breaks 9.3 Ca–S (2.72 to 3.10 Å), 4.7 Mo–S (2.59 Å) and 2.3 Mo–Mo (3.28 Å) bonds per nm², for the two new faces together.", "The slab's two sides differ, so its energy and stress are their means, and any pair of numbers is in the order of the terminations.", "The slab is bare and stoichiometric. A learned potential (PET-OMat) chose its cut and starting positions, from which r²SCAN relaxed it, with its middle held. A reconstruction may have been missed, and no other thickness was tried."], "caution": "Some of these results are doubtful; see the notes after them.", "structure": {"cell": {"a": 9.242, "c": 11.374}, "sites": [["Ca", "3a", 0, 0, 0], ["Mo", "18f", 0.0158, 0.1728, 0.4024], ["S", "6c", 0, 0, 0.2396], ["S", "18f", 0.0068, 0.3777, 0.251]], "relaxed_in": "r²SCAN", "starting_structure": "a calculated one from the Materials Project", "slab": {"atoms": 30, "thickness_A": 13.1, "surface_cell": {"a": 6.55, "b": 6.55, "gamma": 90.2}}}, "values": {"mean_surface_energy_J_per_m2": 0.59, "work_function_eV": [3.33, 5.44], "mean_tensile_surface_stress_averaged_over_directions_N_per_m": -0.9, "outer_atoms_move_out_from_slab_middle_A": [{"Ca": -0.91}, {"S": 0.05}]}, "ground_state": {"method": "r²SCAN", "program": "dft", "energy_above_hull_meV_per_atom": 0, "magnetic_order": "none"}, "notes_on_the_results": {"notes": ["Relaxing moves Ca atoms by up to 1.0 Å, so the values are of a face that has rearranged, and may no longer end as it was cut.", "Another cut of this face gives 0.54 J/m².", "The remaining notes are on the crystal's structure and ground state.", "The ground state's Fermi level lies about 0.3 eV below a gap of about 1.3 eV, with 2 holes between them for every 15 atoms."]}, "run_times": {"this_property": ["The learned potential PET-OMat, first guess at the structure, which DFT may not use (15 atoms): 9 s on 4 vCPUs (Intel Xeon).", "The learned potential PET-OMat, screening and relaxations of candidate slabs, 3 runs (at most 112 atoms): from 83 s (1 face) to 5.6 min (16 faces) on 16 vCPUs, summing to 8.8 min.", "r²SCAN relaxation in a fixed cell, 4 runs (cell with vacuum): from 82 s (45 atoms, 24 k-points, 8 steps) to 2.0 min (30 atoms, 36 k-points, 11 steps) on 16 vCPUs (AMD EPYC), summing to 6.3 min.", "r²SCAN single point, 8 runs: from 38 s (15 atoms, 810 k-points) to 1.9 min (30 atoms, 450 k-points) on 16 vCPUs (AMD EPYC), summing to 10 min.", "Together these used 6.7 vCPU-hours.", "These runs were for 4 cuts of its faces together."]}}